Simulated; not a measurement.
{"formula": "MgNiCoF6", "space_group": "P-31c", "property": "effective masses", "method": {"name": "r²SCAN+U without spin–orbit coupling or phonons, as the bare bands' conductivity masses, averaged over each edge's carriers at 300 K", "program": "The DFT code and BoltzTraP2 26.3.1"}, "notes": ["A carrier's mass is the harmonic mean over directions.", "The distance to the next band is the least at one k-point, among the states within 0.1 eV of the edge.", "A density-of-states mass is that of one band with both spins which would hold as many carriers.", "The moments are held in their order, which a real crystal may have lost at 300 K. Another order, even of nearly the same energy, can halve or double a heavy mass.", "Values are capped at 50 mₑ. A heavier mass is only rough, and the interpolation's noise can make it far too light.", "These masses can depend strongly on the U, and with the same U two codes differed by a quarter in one of our tests. Real carriers in such a crystal may hop as small polarons, which are left out.", "The remaining notes are on the crystal's structure and ground state.", "In our tests on five chlorides and bromides, the gap in r²SCAN with a U was up to 1.5 eV too narrow. We have tested no fluoride, whose gap may be several eV too narrow.", "r²SCAN+U can choose the wrong magnetic order, or give one to a crystal that really has none."], "caution": "Some of these results are doubtful; see the notes after them.", "structure": {"cell": {"a": 5.116, "c": 8.71}, "sites": [["Mg", "2c", "1/3", "2/3", 0.25], ["Ni", "2b", 0, 0, 0], ["Co", "2d", "2/3", "1/3", 0.25], ["F", "12i", 0.0091, 0.3363, 0.1285]], "relaxed_in": "r²SCAN+U (U = 2.4 eV on Ni and 2.3 eV on Co)", "starting_structure": "a calculated one from the Alexandria database"}, "values": {"electron_mass_mₑ": "over 50", "electron_masses_by_direction_mₑ": {"in the ab plane": "over 50", "along c": "over 50"}, "electron_density_of_states_mass_mₑ": 27, "effective_density_of_conduction_states_at_300_K_per_cm3": 3.5e+21, "conduction_bottom_at": "Γ", "distance_to_the_next_conduction_band_of_its_spin_eV": 0.0, "distance_to_the_conduction_bottom_of_the_other_spin_eV": 0.17, "hole_mass_mₑ": 25, "hole_masses_by_direction_mₑ": {"in the ab plane": 22, "along c": 34}, "hole_density_of_states_mass_mₑ": 22, "effective_density_of_valence_states_at_300_K_per_cm3": 2.6e+21, "valence_top_at": "M", "distance_to_the_next_valence_band_of_its_spin_eV": 0.0, "distance_to_the_valence_top_of_the_other_spin_eV": 0.69}, "ground_state": {"method": "r²SCAN+U", "program": "dft", "energy_above_hull_meV_per_atom": 40, "magnetic_order": "ferrimagnetic"}, "notes_on_the_results": {"notes": ["Electrons, whose edge lies at Γ: 500 mₑ in the ab plane and 170 along c, with a harmonic mean of 310. Their density-of-states mass, that of one band with both spins which would hold as many carriers as all their valleys do, is 27.0 mₑ. At the edge's own wavevector, the next band of its spin lies 0.05 eV higher. Among the states within 0.1 eV of the edge, that vertical distance falls to zero. The other spin's edge lies about 0.17 eV higher.", "The valence band comes within 0.02 eV of its top at Γ too.", "A check of the slopes at some points suggests that the interpolation makes the holes about 12% too heavy."], "on_the_method": {"known_error": "We have no test on magnets or on bands as narrow as its electrons' and holes', whose masses depend strongly on the functional and the U, and whose real carriers often hop as small polarons."}}, "run_times": {"this_property": ["r²SCAN+U single point with band energies, 4 runs (18 atoms, 320 k-points, spin-polarised): from 14 s (bands at 40 k-points) to 42 s (bands at 320 k-points) on 16 vCPUs (AMD EPYC), summing to 1.9 min.", "BoltzTraP2, band interpolation and Boltzmann transport (18 atoms, 10 bands, 69 irreducible k-points): 6 s on 4 vCPUs (AMD EPYC).", "Together these used 32 vCPU-minutes."]}}